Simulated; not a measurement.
{"formula": "GaGeI3", "space_group": "Cmcm", "property": "band gap", "method": {"name": "HSE06, without phonons or spin–orbit coupling, but for the values that name the coupling", "program": "dft", "known_error": "In our tests on 31 oxides and halides of Zn, Cd, Ga, In, Ge, Sn or Sb, HSE06's gap was nearly always narrower than the measured one, by 0.55 eV on average."}, "notes": ["HSE06's band edges were sought on its k-mesh, at points where the ground state's bands lie at or near their edges, and where its own levels pointed to a narrower gap. So a place that symmetry doesn't fix is usually taken from those bands, and is only rough.", "The change that spin–orbit coupling makes to the gap is from HSE06 made self-consistent with it.", "If this is a halide perovskite, its gap with the coupling is far too narrow: in our tests by 0.5 eV with germanium, and in static cubic cells by 1.1 to 2.1 with tin and 1.5 with lead.", "Coordinates of k are in the reciprocal axes of the conventional cell."], "caution": "The crystal's structure or ground state is in some doubt; see the notes after the results.", "values": {"band_gap_eV": 2.15, "gap_type": "indirect", "valence_top_at": "near k = (0.22, 0, 0)", "conduction_bottom_at": "zone-boundary point k = (0, 1, 0)", "least_direct_gap_eV": 2.35, "least_direct_gap_at": "zone-boundary point k = (0, 1, 0)", "band_gap_with_spin_orbit_eV": 2.05, "least_direct_gap_with_spin_orbit_eV": 2.13}, "structure": {"cell": {"a": 4.308, "b": 14.09, "c": 11.082}, "sites": [["Ga", "4c", 0, 0.2539, 0.25], ["Ge", "4a", 0, 0, 0], ["I", "4c", 0, 0.9221, 0.25], ["I", "8f", 0, 0.3605, 0.5606]], "relaxed_in": "r²SCAN+rVV10", "starting_structure": "a guess, made by putting other elements into a known structure and scaling its cell"}, "ground_state": {"method": "r²SCAN+rVV10", "program": "dft", "energy_above_hull_meV_per_atom": 155, "band_gap_eV": 1.79, "band_gap_with_spin_orbit_eV": 1.7, "magnetic_order": "none"}, "notes_on_the_results": {"notes": ["The remaining notes are on the crystal's structure and ground state.", "Another structure of this formula, one built by analogy in space group Pnma, lies 7 meV per atom below the crystal."]}, "run_times": {"this_property": ["HSE06 single point with band energies, 2 runs (10 atoms): 6 s (12 k-points, bands at 1 k-point) and 13 s (24 k-points, bands at 6 k-points) on 16 vCPUs (AMD EPYC).", "HSE06+SOC single point with band energies (10 atoms, 12 k-points, bands at 1 k-point): 19 s on 32 vCPUs (AMD EPYC).", "Together these used 15 vCPU-minutes."]}}